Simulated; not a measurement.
{"formula": "Zr6IrSe2", "space_group": "P-62m", "property": "optical response and colour of a metal", "method": {"name": "r²SCAN", "program": "dft", "known_error": "In our tests on 21 metals, its reflectance near 633 nm missed the measured one by 4 percentage points in the median, but by 19 to 28 in copper, TiN and AuAl₂, and in an earlier test by 38 in VN."}, "notes": ["The spectrum is that of independent particles, without local fields or spin–orbit coupling. The free electrons' damping isn't calculated, but taken as 0.1 eV. The transitions between bands are smeared by 0.1 eV, and their lifetimes, which would smooth peaks and dips, are left out.", "A reflectance is a flat surface's at normal incidence, and the colour is that of its mirror reflection in daylight. They and ε are means over polarisations. The film is free-standing and has that mean ε, and the sunlight is AM1.5G. The sphere is far smaller than the wavelength, and a value for a range is a mean over photon energy.", "The lowest plasmon is taken as the first energy at which ε₁ rises through zero with an ε₂ under 2, or under 5 if that zero is sharp. The strongest peak of energy loss can lie far higher. Over 8 eV ε₁ often grazes zero, so the plasmon can be many eV wide, and another zero could have counted. Its energy hasn't been tested against measurement."], "values": {"unscreened_plasma_energy_of_free_electrons_eV": 3.26, "least_unscreened_plasma_energy_over_polarisations_eV": 1.93, "polarisation_of_plasmon_and_onset": "along c", "lowest_plasmon_eV": 18.02, "interband_onset_eV": null, "reflectance_percent": {"450 nm": 58, "550 nm": 59, "633 nm": 60, "650 nm": 61}, "permittivity_at_633_nm": {"ε1": -2.6, "ε2": 27}, "interband_ε2": {"0.5 eV": 66, "0.75 eV": 63, "1 eV": 47, "1.25 eV": 31, "1.5 eV": 35, "2 eV": 26, "3 eV": 13, "5 eV": 8.6}, "plasmonic_quality_−ε1/ε2_at_633_nm": 0.1, "colour_CIELAB": {"L*": 81, "a*": 0, "b*": 2, "C*": 2}, "sunlight_absorbed_by_an_opaque_piece_percent": 39, "daylight_through_a_10_nm_film_percent": 19, "width_of_hyperbolic_range_eV": 0.0, "absorption_of_a_small_sphere_in_water_um2_per_um3": {"400 to 700 nm": 14, "700 to 1350 nm": 3.7}, "mean_interband_ε2_from_800_to_2500_nm": 47}, "structure": {"cell": {"a": 7.561, "c": 3.642}, "sites": [["Zr", "3f", 0.4149, 0, 0], ["Zr", "3g", 0.7445, 0, 0.5], ["Ir", "1a", 0, 0, 0], ["Se", "2d", "1/3", "2/3", 0.5]], "relaxed_in": "r²SCAN", "starting_structure": "a calculated one from the Alexandria database"}, "ground_state": {"method": "r²SCAN", "program": "dft", "energy_above_hull_meV_per_atom": 49, "magnetic_order": "none"}, "notes_on_the_results": {"notes": ["The free electrons' plasma energy is 3.26 eV (1.9 across c and 5.0 along c). The plasmon is given for light polarised along c, where the crystal conducts best. That polarisation's ε₁ first rises through zero at 3.39 eV, but with an ε₂ of 8.9 that is too damped to count as a plasmon. The lowest zero that is sharp, or has little loss, is the plasmon at 18.02 eV.", "Up to 8 eV, the mean ε₂ of the transitions between bands has a local peak of 66 at 0.6 eV. For light polarised along c, the ε₂ of the transitions between bands is already over 1 at 0.3 eV, the lowest energy that is looked at, so no onset is given. A clear window, in which it stays under 1 just above the plasmon, is looked for only where the plasmon lies under 5 eV.", "At 633 nm, depending on the polarisation, it reflects 59% across c and 63% along c, a contrast of 4 points.", "The absorption of a small sphere of it in water has no strong, clear peak between 0.5 and 5 eV, but rises to 64 μm² per μm³ by 5 eV. The sphere's plasmon needs ε₁ near −3.5 and a small ε₂.", "From 1.05 eV to 1.83 eV, ε₁ is negative for one polarisation and positive for another, and that is the widest of several such stretches. But to count as hyperbolic it has to be larger in size than ε₂ in both, and no such range is 0.05 eV wide. Within that stretch it comes nearest at 1.59 eV, where ε is 12 + 36i across c and −11 + 35i along c."]}, "run_times": {"this_property": ["r²SCAN single point with independent-particle optics (9 atoms, 432 k-points, 150 bands, k·p interpolation between the k-points): 98 s on 4 vCPUs (AMD EPYC)."]}}